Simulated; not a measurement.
{"formula": "Y2Cu4AlSi3", "space_group": "P-4m2", "property": "orbital make-up of the electronic states", "method": {"name": "r²SCAN, with Löwdin's projections of the states", "program": "our DFT code", "known_error": "In our tests on 61 crystals, our DFT code and VASP agreed within 0.05 eV on a centre and 1 point on a share nine times in ten, but another choice of orbitals often changes a share by 10 to 60% of itself, and typically moves a centre by 0.1 eV, or by 0.3 for an early metal's d and 0.7 for a metal's p."}, "notes": ["Our DFT code projects the states on free atoms' orbitals, made orthogonal by Löwdin's method, and our own script averages over energy, so counts and shares are approximate.", "A shell's centre is the mean energy of the middle 80% of its filled states, over all its element's atoms, and its marks are the means around their 10% and 90% points. Its count includes its share of the bonds, so a formally empty shell has one too.", "Energies are from the Fermi level, and states are counted down to −12 eV, or −17 for Y 4d, Al 3p and Si 3p. A shell may have gaps between its marks, so its centre is a mean and needn't be a level. Weight in a distant band can pull a mark far out, and the centre too.", "Densities of states are of both spins, and are converged to about 5%, except beside narrow peaks and in dips. Those at the Fermi level are averaged over about 0.1 eV, so beside a steep edge they take in its tail.", "The rest of the states lies in shells that aren't named, such as most elements' outer s, or in no orbital, as between the atoms. Most metals' empty p shells aren't projected on, so their neighbours' counts and shares take in part of that weight.", "The d shell of Y is wide enough to take in part of the neighbours' states, so its weight in the filled states and at the Fermi level can be too high."], "values": {"filled_shells": {"Y 4d": {"electrons_per_atom": 2.3, "centre_eV": -2.71, "lower_mark_eV": -7.5, "upper_mark_eV": -0.5}, "Cu 3d": {"electrons_per_atom": 9.7, "centre_eV": -3.93, "lower_mark_eV": -4.9, "upper_mark_eV": -2.7}, "Al 3p": {"electrons_per_atom": 2.4, "centre_eV": -3.87, "lower_mark_eV": -9.3, "upper_mark_eV": -0.9}, "Si 3p": {"electrons_per_atom": 3.3, "centre_eV": -3.42, "lower_mark_eV": -6.2, "upper_mark_eV": -0.9}}, "states_at_the_fermi_level_per_eV_per_atom": 0.29, "mean_states_per_eV_per_atom_in_ranges_from_the_fermi_level": {"−1.5 to 0 eV": 0.41, "−0.3 to 0 eV": 0.29, "0 to 0.3 eV": 0.32, "0 to 1.5 eV": 0.21}, "shares_at_the_fermi_level_percent": {"Y 4d": 33, "Si 3p": 32, "Cu 3d": 14, "Al 3p": 8, "the rest": 13}, "states_at_the_fermi_level_per_eV_per_atom_of_its_element": {"Y 4d": 0.47, "Cu 3d": 0.098, "Al 3p": 0.23, "Si 3p": 0.31}}, "structure": {"cell": {"a": 3.948, "c": 10.15}, "sites": [["Y", "2g", 0, 0.5, 0.2408], ["Cu", "1a", 0, 0, 0], ["Cu", "1b", 0.5, 0.5, 0], ["Cu", "2g", 0, 0.5, 0.6396], ["Al", "1c", 0.5, 0.5, 0.5], ["Si", "1d", 0, 0, 0.5], ["Si", "2g", 0, 0.5, 0.8687]], "relaxed_in": "r²SCAN", "starting_structure": "a calculated one from the Alexandria database"}, "ground_state": {"method": "r²SCAN", "program": "our DFT code", "energy_above_hull_meV_per_atom": 10, "magnetic_order": "none"}, "notes_on_the_results": {"notes": ["Within 1.5 eV of the Fermi level the density of states, per eV and atom and averaged over about 0.1 eV, is highest (0.61) at the lower end of that range. Within 1.5 eV of the Fermi level it is lowest (0.11) at +1.40 eV."]}, "run_times": {"this_property": ["Our DFT code, r²SCAN single point with density of states (10 atoms, 324 k-points, 2,023-point k-mesh for the density of states): 27 s on 16 vCPUs (AMD EPYC)."]}}